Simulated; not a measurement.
{"formula": "MgZrGa", "space_group": "I4/mmm", "property": "plasma frequency and Fermi velocity", "method": {"name": "r²SCAN", "program": "The DFT code and BoltzTraP2 26.3.1", "known_error": "In our tests on 28 metals, its plasma frequencies missed the measured ones by 13% in the median and were mostly too high, most of all in the magnets Fe and FeSn, at 1.7 and 2.6 times the measured."}, "notes": ["BoltzTraP2 interpolated the bands from 161 irreducible k-points. The sums over the Fermi surface are at 300 K, without spin–orbit coupling. The plasma frequency is Drude's, unscreened. All electrons are taken to have one mean free path λ, which isn't calculated. Correlations that make electrons heavier are left out."], "structure": {"cell": {"a": 3.982, "c": 14.752}, "sites": [["Mg", "4c", 0, 0.5, 0], ["Zr", "4e", 0, 0, 0.1738], ["Ga", "4e", 0, 0, 0.3604]], "relaxed_in": "r²SCAN", "starting_structure": "a calculated one from the Alexandria database"}, "values": {"plasma_frequency_eV": 3.98, "rms_fermi_velocity_1e5_m_per_s": 5.74, "resistivity_times_mean_free_path_1e-16_ohm_m2": 18.2, "lowest_plasma_frequency_eV": 2.36, "highest_plasma_frequency_eV": 4.58, "resistivity_times_mean_free_path_along_best_axis_1e-16_ohm_m2": 13.8, "resistivity_times_mean_free_path_along_worst_axis_1e-16_ohm_m2": 49.1}, "ground_state": {"method": "r²SCAN", "program": "dft", "energy_above_hull_meV_per_atom": 54, "magnetic_order": "none"}, "notes_on_the_results": {"notes": ["The plasma frequency is 4.58 eV in the ab plane and 2.36 along c, with a root mean square of 3.98. On their own k-mesh, these sums have 0.36 states per eV and atom at the Fermi level.", "The resistivity times λ is 13.8 × 10⁻¹⁶ Ω m² in the ab plane and 49.1 along c, with a harmonic mean of 18.2."]}, "run_times": {"this_property": ["r²SCAN single point with band energies, 2 runs (6 atoms, 400 k-points): 11 s (bands at 87 k-points) and 15 s (bands at 161 k-points) on 4 vCPUs (AMD EPYC).", "r²SCAN single point with band energies (6 atoms, 400 k-points, bands at 320 k-points): 9 s on 16 vCPUs (AMD EPYC).", "BoltzTraP2, band interpolation and Boltzmann transport, 2 runs (6 atoms, 6 bands): 5 s (87 irreducible k-points) and 6 s (161 irreducible k-points) on 4 vCPUs (AMD EPYC).", "Together these used 4.9 vCPU-minutes."]}}